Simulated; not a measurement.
{"formula": "NbAl12", "space_group": "Im-3", "property": "optical response and colour of a metal", "method": {"name": "r²SCAN", "program": "dft", "known_error": "In our tests on 21 metals, its reflectance near 633 nm missed the measured one by 4 percentage points in the median, but by 19 to 28 in copper, TiN and AuAl₂, and in an earlier test by 38 in VN."}, "notes": ["The spectrum is that of independent particles, without local fields or spin–orbit coupling. The free electrons' damping isn't calculated, but taken as 0.1 eV. The transitions between bands are smeared by 0.1 eV, and their lifetimes, which would smooth peaks and dips, are left out.", "A reflectance is a flat surface's at normal incidence, and the colour is that of its mirror reflection in daylight. They and ε are means over polarisations. The film is free-standing and has that mean ε, and the sunlight is AM1.5G. The sphere is far smaller than the wavelength, and a value for a range is a mean over photon energy.", "The lowest plasmon is taken as the first energy at which ε₁ rises through zero with an ε₂ under 2, or under 5 if that zero is sharp. The strongest peak of energy loss can lie far higher. Over 8 eV ε₁ often grazes zero, so the plasmon can be many eV wide, and another zero could have counted. Its energy hasn't been tested against measurement."], "values": {"unscreened_plasma_energy_of_free_electrons_eV": 3.59, "lowest_plasmon_eV": 16.31, "interband_onset_eV": null, "reflectance_percent": {"450 nm": 72, "550 nm": 70, "633 nm": 73, "650 nm": 73}, "permittivity_at_633_nm": {"ε1": -19, "ε2": 42}, "interband_ε2": {"0.5 eV": 120, "0.75 eV": 88, "1 eV": 79, "1.25 eV": 70, "1.5 eV": 52, "2 eV": 39, "3 eV": 20, "5 eV": 5.8}, "plasmonic_quality_−ε1/ε2_at_633_nm": 0.45, "colour_CIELAB": {"L*": 87, "a*": 1, "b*": -1, "C*": 1}, "sunlight_absorbed_by_an_opaque_piece_percent": 28, "daylight_through_a_10_nm_film_percent": 9, "absorption_of_a_small_sphere_in_water_um2_per_um3": {"400 to 700 nm": 7.4, "700 to 1350 nm": 2.3}, "mean_interband_ε2_from_800_to_2500_nm": 80}, "structure": {"cell": {"a": 7.625}, "sites": [["Nb", "2a", 0, 0, 0], ["Al", "24g", 0, 0.1888, 0.3074]], "relaxed_in": "r²SCAN", "starting_structure": "a calculated one, made by putting other elements into a structure from the Materials Project or the Crystallography Open Database and relaxing it with the learned potential PET-OMat"}, "ground_state": {"method": "r²SCAN", "program": "dft", "energy_above_hull_meV_per_atom": 84, "magnetic_order": "none"}, "notes_on_the_results": {"notes": ["The mean ε₁ first rises through zero at 0.61 eV, but with an ε₂ of 103 that is too damped to count as a plasmon. The lowest zero that is sharp, or has little loss, is the plasmon at 16.31 eV.", "The mean ε₂ of the transitions between bands is already over 1 at 0.3 eV, the lowest energy that is looked at, so no onset is given. A clear window, in which it stays under 1 just above the plasmon, is looked for only where the plasmon lies under 5 eV.", "The absorption of a small sphere of it in water has no strong, clear peak between 0.5 and 5 eV, but rises to 49 μm² per μm³ by 5 eV. The sphere's plasmon needs ε₁ near −3.5 and a small ε₂."]}, "run_times": {"this_property": ["r²SCAN single point with independent-particle optics (13 atoms, 256 k-points, 97 bands, k·p interpolation between the k-points): 39 s on 4 vCPUs (AMD EPYC)."]}}